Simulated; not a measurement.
{"formula": "K3In2I5", "space_group": "C2/m", "property": "orbital make-up of the electronic states", "method": {"name": "r²SCAN+rVV10, with Löwdin's projections of the states", "program": "our DFT code", "known_error": "In our tests on 61 crystals, our DFT code and VASP agreed within 0.05 eV on a centre and 1 point on a share nine times in ten, but another choice of orbitals often changes a share by 10 to 60% of itself, and typically moves a centre by 0.1 eV, or by 0.3 for an early metal's d and 0.7 for a metal's p."}, "notes": ["Our DFT code projects the states on free atoms' orbitals, made orthogonal by Löwdin's method, and our own script averages over energy, so counts and shares are approximate.", "A shell's centre is the mean energy of the middle 80% of its filled states, over all its element's atoms, and its marks are the means around their 10% and 90% points. Its count includes its share of the bonds, so a formally empty shell has one too.", "Energies are from the valence-band top, and states are counted down to −17 eV. A shell may have gaps between its marks, so its centre is a mean and needn't be a level. Weight in a distant band can pull a mark far out, and the centre too.", "The shares of the highest filled and the lowest empty state are means over any states that are degenerate with them. Those within 0.3 eV can differ, since a flatter band nearby can outweigh that state.", "The rest of the states lies in shells that aren't named, such as most elements' outer s, or in no orbital, as between the atoms. Most metals' empty p shells aren't projected on, so their neighbours' counts and shares take in part of that weight.", "These states are calculated without spin–orbit coupling, which would split I 5p and In 5p.", "The remaining notes are on the crystal's structure and ground state.", "The gap of a halide in r²SCAN+rVV10 is typically 25 to 35% too narrow, by our tests."], "structure": {"cell": {"a": 16.338, "b": 4.923, "c": 12.097, "beta": 119.47}, "sites": [["K", "2a", 0, 0, 0], ["K", "4i", 0.1995, 0, 0.7985], ["In", "4i", 0.4002, 0, 0.5984], ["I", "2c", 0, 0, 0.5], ["I", "4i", 0.1994, 0, 0.3007], ["I", "4i", 0.4004, 0, 0.101]], "relaxed_in": "r²SCAN+rVV10", "starting_structure": "a calculated one from the Alexandria database"}, "values": {"filled_shells": {"K 3p": {"electrons_per_atom": 6.0, "centre_eV": -13.63, "lower_mark_eV": -13.7, "upper_mark_eV": -13.6}, "In 5s": {"electrons_per_atom": 2.0, "centre_eV": -2.83, "lower_mark_eV": -4.5, "upper_mark_eV": -0.2}, "In 5p": {"electrons_per_atom": 1.0, "centre_eV": null, "lower_mark_eV": null, "upper_mark_eV": -1.8}, "I 5p": {"electrons_per_atom": 5.5, "centre_eV": -2.05, "lower_mark_eV": -3.1, "upper_mark_eV": -1.2}}, "shares_within_0.3_eV_of_the_valence_band_top_percent": {"I 5p": 54, "In 5s": 41, "In 5p": 2, "the rest": 3}, "shares_within_0.3_eV_of_the_conduction_band_bottom_percent": {"In 5p": 76, "I 5p": 6, "the rest": 17}, "shares_of_the_highest_filled_state_percent": {"I 5p": 56, "In 5s": 40, "In 5p": 2, "the rest": 3}, "shares_of_the_lowest_empty_state_percent": {"In 5p": 80, "I 5p": 2, "In 5s": 1, "the rest": 16}}, "ground_state": {"method": "r²SCAN+rVV10", "program": "our DFT code", "energy_above_hull_meV_per_atom": 31, "magnetic_order": "none"}, "notes_on_the_results": {"notes": ["Part of In 5p lies far down, among the s bands, which pull its lower mark down to −12.2 eV, and can pull its centre too, which comes out at −3.58 eV, so neither is given as a value.", "The highest energy at which K 3p holds most of the states is −13.58 eV, and the next band begins 1.15 eV above that."]}, "run_times": {"this_property": ["Our DFT code, r²SCAN+rVV10 single point with density of states (10 atoms, 6×6×6 k-mesh, 12×12×12 k-mesh for the density of states): 2.2 min on 16 vCPUs (Intel Xeon)."]}}